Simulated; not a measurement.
{"material": "amorphous Zr₂Al₂O₇", "defect": "interstitial N", "method": "These results are calculated by density functional theory, in the hybrid HSE06 unless a key names another functional. The film is modelled by 6 periodic cells, with no surface, which were chosen from 8 for a low energy and a wide gap. First the learned potential PET-MAD-S 1.6 quenched them from the melt at about 60 K/ps, with springs to keep hot anions from pairing. r²SCAN then aged each by keeping whichever of over 100 local disturbances lowered it, and r²SCAN+rVV10 relaxed it to zero stress. Plain r²SCAN then relaxed its atoms once more. Each site is a random hollow of a cell. The film only relaxes about the defect, and isn't melted or annealed with it, so an impurity that was there during growth may be bonded otherwise. The search can move the defect by a bond or more, and to another place at each charge. Our plane-wave PAW DFT code relaxed each charge at fixed volume and spin, first in r²SCAN (500 eV) from distorted starts and from the neighbouring charges' structures, and then in HSE06 (450 eV) from the best of those, at Γ. Spin–orbit coupling and zero-point motion are left out. Charged cells have Kumagai and Oba's correction, and vertical levels that of Gake et al., both in our own code, with the film's dielectric constants from perturbation theory in r²SCAN, at Γ in one to three of its cells. A carrier that is trapped away from the defect gets a point charge of its own, even in a neutral cell. Where such a neutral has one pair and no spin, the defect's point charge is shifted by the dipole of the ions' moves. With a distant carrier the correction is rough, and can be off by more than the error stated below.", "known_error": "In our tests, mostly on vacancies, H and main-group guests in oxides and nitrides, a site's thermodynamic level in HSE06 moved by 0.05 eV in VASP at the same structures (root mean square), by 0.2 in a cell four times as large, and by 0.2 with 60% more starts, which moved a mean of six sites by 0.1. Most hardly moved, and a few by 1 eV or more. Those starts moved HSE06's vertical levels by 0.4 eV, and formation energies in both HSE06 and r²SCAN by 0.2, apart from two sites in Si₃N₄. Where we compared them, HSE06's gaps of such cells lay from about 1.5 eV under measured ones (SiO₂ and AlN) to about 1 over (Nb₂O₅), so whether a level near an edge is in a real film's gap isn't settled.", "check_against_measurements": "In HSE06, eleven vertical levels in amorphous oxides were 0.9 eV from measured absorption, photoemission and detrapping energies (root mean square), which misses our bar of 0.6, though an absorption also has the attraction that these leave out. The error in a change was 1.2 eV, against 2.1 for predicting none. HSE06's thermodynamic levels in two silicate glasses failed against redox potentials in melts: under 80% of pairs were in order, and changes were worse than predicting none. A melt compensates each charge and these cells don't, and the errors follow the defect's charge, by about 1 eV for each unit.", "definitions": "A level is the Fermi level at which two relaxed charges are equal in energy, whatever barrier lies between them. A vertical level keeps the atoms of its first charge, and has no attraction between electron and hole. Each method's edges are its own highest filled and lowest empty levels of the same cell with nothing added. They can be tail states, and they and the film's own traps can lie on the miscoordinated atoms that a fast quench leaves. U is the level at which a charge gains an electron less that at which it loses one. It is given only at sites where every carrier is on or beside the defect, so its mean needn't be the difference of the mean levels. A carrier counts as spread if under about half of it lies in a sphere of 15 atoms' volume. So small a cell can't hold a shallow, hydrogen-like state. A state with no unpaired electron is spin-restricted. Some vertical levels' final states were also tried with two unpaired electrons, of parallel or opposed spins, and the lowest that is on or beside the defect counts. Each method has its own state of each charge, which is the lowest that it found before any correction, except that one with a spread carrier has to be 0.7 eV lower to count, and one with a carrier trapped elsewhere 0.5 eV. Charges that weren't tried can be lower, as the film itself can trap further carriers. A bond is any contact within 0.45 Å of the covalent radii's sum that no third atom bridges at over 80°. But two cations, or two anions, that have two N or O neighbours in common count as bonded only if they share a filled orbital near the gap. Formation energies have the Fermi level at the method's own valence edge, and exchange atoms with N₂ molecules. They leave out what the glass itself gained, where undoing the defect shows a gain. An atom's spin or share is that in its Voronoi cell. Where a state lists contacts between the film's cations, two that have an N or O neighbour in common appear only if they share a filled orbital near the gap. A real bond can be missing from that list.", "charges_tried": ["+1", "0", "−1", "−2", "−3"], "site": "3 of 6", "place_angstrom": [9.66, 7.01, 2.37], "the_host_cells_atoms_by_number_of_bonds_in_r2scan": {"Al": {"4": 6, "5": 11, "6": 3}, "O": {"2": 1, "3": 41, "4": 27, "5": 1}, "Zr": {"6": 5, "7": 9, "8": 6}}, "structure_before_relaxing_made_from_the_r2scan_host": {"lattice_angstrom": [[10.714, -0.112, -0.117], [-0.111, 10.955, 0.181], [-0.117, 0.184, 10.579]], "positions_angstrom": {"Al1": [8.22, 5.97, 4.53], "Al2": [-0.12, 9.54, 8.45], "Al3": [1.67, 11.92, 8.99], "Al4": [3.03, 5.37, 9.95], "Al5": [2.36, 6.04, 5.57], "Al6": [3.88, 1.42, 3.73], "Al7": [2.24, 8.37, 7.06], "Al8": [3.09, 9.42, 4.25], "Al9": [5.32, 5.04, 1.35], "Al10": [0.44, 10.5, 5.94], "Al11": [8.19, 6.18, 1.5], "Al12": [6.21, 10.92, 4.42], "Al13": [10.07, 7.25, 6.2], "Al14": [9.05, 4.87, 7.51], "Al15": [2.43, 8.72, 9.98], "Al16": [0.48, 9.7, 2.77], "Al17": [6.4, 0.67, 9.99], "Al18": [9.58, 0.92, 4.0], "Al19": [8.04, 8.99, 10.18], "Al20": [10.27, 1.46, 7.39], "O21": [3.46, 7.43, 6.14], "O22": [1.35, 4.75, 6.34], "O23": [5.18, 2.95, 7.46], "O24": [4.55, 4.38, 10.53], "O25": [7.58, 3.0, 1.59], "O26": [10.49, 10.19, 4.18], "O27": [0.03, 1.33, 9.42], "O28": [7.52, 8.66, 8.51], "O29": [3.18, 10.85, 3.2], "O30": [9.52, 5.05, 0.88], "O31": [9.71, 9.64, 9.77], "O32": [1.08, 7.31, 6.11], "O33": [3.54, 7.08, 9.63], "O34": [7.69, 10.77, 10.78], "O35": [8.66, 0.64, 7.5], "O36": [5.28, 4.23, 2.88], "O37": [8.04, 10.95, 4.48], "O38": [4.25, 8.09, 3.63], "O39": [9.62, 4.55, 9.16], "O40": [3.62, 9.01, 1.01], "O41": [9.45, 2.41, 0.06], "O42": [1.24, 5.3, 9.75], "O43": [9.86, 9.13, 6.68], "O44": [9.32, 5.28, 5.77], "O45": [4.66, 10.03, 5.07], "O46": [3.22, 2.28, 2.34], "O47": [9.79, 1.19, 2.27], "O48": [10.56, 1.17, 5.52], "O49": [6.85, 3.41, 5.56], "O50": [5.54, 9.14, 7.09], "O51": [0.85, 3.25, 1.36], "O52": [8.86, 7.26, 0.18], "O53": [2.43, 5.87, 3.78], "O54": [8.99, 2.66, 4.07], "O55": [9.31, 3.02, 7.04], "O56": [4.94, 0.8, 0.14], "O57": [1.74, 8.62, 3.27], "O58": [7.41, 7.53, 2.46], "O59": [2.77, 5.2, 1.28], "O60": [2.07, 10.51, 10.01], "O61": [8.18, 5.06, 3.06], "O62": [6.55, 6.13, 5.12], "O63": [6.73, 2.38, 9.48], "O64": [6.9, 5.35, 0.56], "O65": [1.14, 8.31, 8.6], "O66": [1.11, 2.54, 7.71], "O67": [3.78, 1.5, 5.49], "O68": [9.22, 7.45, 4.58], "O69": [6.28, -2.27, 10.36], "O70": [6.42, 0.61, 5.99], "O71": [7.17, 8.8, 5.33], "O72": [0.19, 4.42, 3.54], "O73": [3.35, 1.3, 7.99], "O74": [9.58, 9.36, 1.94], "O75": [1.88, 2.93, 4.71], "O76": [3.47, 9.21, 8.28], "O77": [1.38, 7.54, 0.54], "O78": [9.65, 6.64, 7.86], "O79": [4.77, 6.65, 1.66], "O80": [1.06, -0.05, 1.41], "O81": [2.39, 2.13, 10.19], "O82": [5.61, 6.62, 7.51], "O83": [6.43, 9.87, 2.97], "O84": [0.66, 10.96, 7.73], "O85": [7.36, 4.45, 8.02], "O86": [3.86, 4.81, 5.86], "O87": [3.2, 4.16, 8.53], "O88": [5.94, 11.2, 8.5], "O89": [2.13, 9.81, 5.86], "O90": [5.67, 1.46, 3.52], "Zr91": [3.04, 0.32, 0.98], "Zr92": [10.71, 3.5, 5.26], "Zr93": [9.77, 0.45, 11.0], "Zr94": [5.72, 4.83, 6.61], "Zr95": [4.5, 0.0, 6.83], "Zr96": [7.2, 2.18, 7.24], "Zr97": [2.76, 7.1, 2.16], "Zr98": [7.54, 9.91, 7.02], "Zr99": [5.23, 8.06, 8.8], "Zr100": [9.63, 3.32, 2.13], "Zr101": [2.14, 3.94, 2.8], "Zr102": [8.36, 9.04, 3.54], "Zr103": [10.45, 6.58, 9.86], "Zr104": [5.53, 8.5, 1.83], "Zr105": [5.37, 7.84, 5.46], "Zr106": [7.83, 4.01, 10.19], "Zr107": [4.36, 2.7, 9.4], "Zr108": [0.49, 3.38, 9.95], "Zr109": [6.79, 3.18, 3.46], "Zr110": [2.87, 3.12, 6.61], "N111": [9.66, 7.01, 2.37]}}, "gap_in_hse06_ev": 5.06, "gap_in_r2scan_ev": 3.94, "levels": [{"charges": "+1/0", "above_valence_edge_in_hse06_ev": 2.03, "below_conduction_edge_in_hse06_ev": 3.03, "above_valence_edge_in_r2scan_ev": 1.08}, {"charges": "0/−1", "above_valence_edge_in_hse06_ev": 2.91, "below_conduction_edge_in_hse06_ev": 2.16, "above_valence_edge_in_r2scan_ev": 2.14}, {"charges": "−1/−2", "above_valence_edge_in_hse06_ev": 3.24, "below_conduction_edge_in_hse06_ev": 1.83, "above_valence_edge_in_r2scan_ev": 2.25}, {"charges": "−2/−3", "above_valence_edge_in_hse06_ev": 2.8, "below_conduction_edge_in_hse06_ev": 2.26, "above_valence_edge_in_r2scan_ev": 2.09}, {"charges": "−1/−3", "above_valence_edge_in_hse06_ev": 3.02, "below_conduction_edge_in_hse06_ev": 2.04, "above_valence_edge_in_r2scan_ev": 2.17}], "vertical_levels": [{"from_charge": "0", "to_charge": "+1", "above_valence_edge_in_hse06_ev": -0.03, "below_conduction_edge_in_hse06_ev": 5.09, "notes_on_hse06": ["Here it lies within the valence band."]}, {"from_charge": "0", "to_charge": "−1", "above_valence_edge_in_hse06_ev": 4.47, "below_conduction_edge_in_hse06_ev": 0.59}, {"from_charge": "−1", "to_charge": "0", "above_valence_edge_in_hse06_ev": 1.0, "below_conduction_edge_in_hse06_ev": 4.07}, {"from_charge": "−2", "to_charge": "−1", "above_valence_edge_in_hse06_ev": 0.84, "below_conduction_edge_in_hse06_ev": 4.22}, {"from_charge": "−2", "to_charge": "−3", "above_valence_edge_in_hse06_ev": 4.14, "below_conduction_edge_in_hse06_ev": 0.92}, {"from_charge": "−3", "to_charge": "−2", "above_valence_edge_in_hse06_ev": 1.51, "below_conduction_edge_in_hse06_ev": 3.55}], "u_by_charge_in_hse06_ev": {"0": 0.87, "−1": 0.33, "−2": -0.43}, "gained_by_the_glass_itself_in_hse06_ev": 0.08, "gained_by_the_glass_itself_in_r2scan_ev": 0.05, "states_in_hse06": [{"charge": "+1", "unpaired_electrons": 0, "carriers": "on or beside the defect", "lowest_of_the_charges_tried_at_fermi_levels": "below 2.03 eV", "formation_energy_in_hse06_ev": 1.41, "formation_energy_in_r2scan_ev": 2.24, "correction_included_in_hse06_ev": 0.17, "bonds_of_the_added_N": "O at 1.39, O at 1.47, Zr at 2.20 Å", "new_bonds_between_anions": ["O42–N111 at 1.47 Å", "O77–N111 at 1.39 Å"], "other_minima": [{"uncorrected_energy_over_this_in_hse06_ev": 0.48, "unpaired_electrons": 0}], "unpaired_electrons_tried_in_either_method": [0, 2], "starts": {"HSE06": 2, "r²SCAN": 25}, "largest_force_ev_per_angstrom": 0.031, "relaxed_positions_of_atoms_that_moved_over_0.15_angstrom": {"Al4": [3.01, 5.65, 10.02], "Al5": [2.42, 5.9, 5.5], "Al6": [3.72, 1.57, 3.76], "Al9": [5.16, 5.02, 1.41], "Al11": [8.05, 6.2, 1.55], "Al15": [2.52, 8.78, 9.82], "Al17": [6.34, 0.45, 9.94], "O22": [1.41, 4.48, 6.04], "O23": [5.0, 3.11, 7.56], "O24": [5.17, 3.94, 10.61], "O25": [7.48, 2.95, 1.72], "O27": [0.07, 1.48, 9.38], "O29": [3.02, 10.95, 3.3], "O30": [9.14, 4.9, 0.55], "O32": [1.12, 7.09, 6.17], "O33": [3.62, 7.25, 9.77], "O39": [10.2, 4.5, 8.83], "O40": [3.69, 9.15, 1.08], "O41": [9.16, 2.36, 0.02], "O42": [1.24, 5.98, 10.21], "O44": [9.3, 5.14, 5.7], "O46": [3.28, 2.19, 2.07], "O50": [5.59, 8.87, 7.01], "O51": [0.85, 3.42, 1.09], "O52": [8.8, 7.31, 0.32], "O58": [7.36, 7.53, 2.63], "O59": [3.28, 5.04, 1.15], "O61": [8.32, 5.11, 3.03], "O62": [6.58, 6.17, 5.28], "O63": [6.61, 2.09, 9.27], "O64": [6.73, 5.46, 0.68], "O66": [1.29, 2.46, 7.64], "O67": [3.75, 1.26, 5.59], "O70": [6.4, 0.55, 6.15], "O72": [0.33, 4.04, 3.44], "O73": [3.45, 1.18, 8.01], "O75": [2.64, 2.92, 4.38], "O77": [1.58, 7.85, 0.66], "O78": [9.43, 6.59, 7.77], "O79": [4.78, 6.73, 1.84], "O81": [2.44, 1.97, 10.16], "O82": [5.6, 6.34, 8.1], "O85": [7.48, 4.3, 8.14], "O86": [3.87, 4.81, 6.01], "O87": [2.82, 4.21, 9.06], "O88": [5.85, 10.59, 8.62], "O90": [5.57, 1.51, 3.66], "Zr92": [10.52, 3.5, 5.18], "Zr93": [9.73, 0.58, 10.93], "Zr94": [5.72, 4.9, 6.78], "Zr95": [4.49, -0.2, 6.88], "Zr99": [5.38, 8.12, 8.86], "Zr100": [9.58, 3.29, 1.96], "Zr101": [2.25, 3.86, 2.6], "Zr103": [9.97, 6.36, 9.79], "Zr105": [5.38, 7.9, 5.26], "Zr106": [7.32, 3.83, 10.39], "Zr107": [4.33, 2.57, 9.48], "Zr108": [0.91, 3.42, 9.7], "Zr110": [3.0, 2.96, 6.46], "N111": [11.69, 6.49, 0.68]}}, {"charge": "0", "unpaired_electrons": 1, "carriers": "on or beside the defect", "lowest_of_the_charges_tried_at_fermi_levels": "above 2.03 eV and below 2.91 eV", "formation_energy_in_hse06_ev": 3.44, "formation_energy_in_r2scan_ev": 3.33, "bonds_of_the_added_N": "O at 1.35, Zr at 2.22, Zr at 2.23 Å", "new_bonds_between_anions": ["O77–N111 at 1.35 Å"], "atoms_with_most_spin": [{"atom": "N111", "spin": 0.73}, {"atom": "O77", "spin": 0.2, "from_the_added_atom_angstrom": 1.4, "bonds": "N at 1.35, Al at 1.95, Zr at 2.13 Å"}], "unpaired_electrons_tried_in_either_method": [1, 3], "starts": {"HSE06": 2, "r²SCAN": 30}, "largest_force_ev_per_angstrom": 0.015, "relaxed_positions_of_atoms_that_moved_over_0.15_angstrom": {"Al4": [2.84, 5.55, 9.79], "Al5": [2.43, 5.91, 5.47], "Al6": [3.72, 1.59, 3.75], "Al9": [5.14, 5.02, 1.25], "Al15": [2.52, 8.84, 9.83], "Al17": [6.38, 0.52, 9.92], "O22": [1.42, 4.51, 6.06], "O24": [5.34, 3.87, 10.6], "O29": [3.06, 10.96, 3.26], "O30": [9.31, 4.97, 0.88], "O32": [1.13, 7.12, 6.14], "O33": [3.46, 7.22, 9.7], "O39": [9.48, 4.47, 9.19], "O40": [3.71, 9.13, 1.02], "O42": [1.11, 5.32, 9.6], "O44": [9.27, 5.14, 5.75], "O46": [3.29, 2.21, 2.06], "O50": [5.55, 8.94, 7.01], "O51": [0.86, 3.39, 1.24], "O53": [2.51, 5.81, 3.65], "O59": [3.25, 5.0, 0.97], "O62": [6.53, 6.18, 5.31], "O63": [6.8, 2.14, 9.28], "O64": [6.81, 5.46, 0.63], "O67": [3.69, 1.27, 5.57], "O72": [0.35, 4.11, 3.53], "O75": [2.63, 2.94, 4.36], "O77": [1.5, 7.97, 0.67], "O82": [5.59, 6.41, 8.02], "O87": [3.4, 4.29, 8.69], "O88": [5.88, 10.72, 8.57], "O90": [5.57, 1.55, 3.63], "Zr92": [10.52, 3.52, 5.26], "Zr94": [5.66, 4.88, 6.78], "Zr101": [2.31, 3.92, 2.6], "Zr103": [10.09, 6.32, 9.88], "Zr105": [5.36, 7.91, 5.29], "Zr106": [7.49, 3.89, 10.36], "Zr110": [2.97, 2.98, 6.49], "N111": [11.65, 6.68, 0.91]}}, {"charge": "−1", "unpaired_electrons": 0, "carriers": "on or beside the defect", "lowest_of_the_charges_tried_at_fermi_levels": "above 2.91 eV and below 3.02 eV", "formation_energy_in_hse06_ev": 6.34, "formation_energy_in_r2scan_ev": 5.46, "correction_included_in_hse06_ev": 0.03, "bonds_of_the_added_N": "O at 1.46, Zr at 2.11, Zr at 2.11, Al at 2.28 Å", "new_bonds_between_anions": ["O77–N111 at 1.46 Å"], "other_minima": [{"uncorrected_energy_over_this_in_hse06_ev": 0.08, "unpaired_electrons": 0}, {"uncorrected_energy_over_this_in_hse06_ev": 0.95, "unpaired_electrons": 2}], "unpaired_electrons_tried_in_either_method": [0, 2], "starts": {"HSE06": 3, "r²SCAN": 37}, "largest_force_ev_per_angstrom": 0.03, "relaxed_positions_of_atoms_that_moved_over_0.15_angstrom": {"Al4": [2.68, 5.7, 9.92], "Al5": [2.43, 5.93, 5.42], "Al6": [3.74, 1.59, 3.74], "Al9": [5.17, 5.01, 1.23], "Al15": [2.44, 8.86, 9.77], "O22": [1.43, 4.52, 6.03], "O24": [5.42, 3.82, 10.63], "O29": [3.04, 10.97, 3.27], "O30": [9.39, 5.0, 0.96], "O32": [1.13, 7.12, 6.1], "O33": [3.47, 7.32, 9.73], "O39": [9.41, 4.5, 9.25], "O40": [3.77, 9.23, 1.15], "O42": [1.07, 5.15, 9.4], "O46": [3.3, 2.2, 2.05], "O50": [5.55, 8.98, 7.0], "O51": [0.87, 3.41, 1.24], "O53": [2.48, 5.85, 3.59], "O58": [7.42, 7.55, 2.62], "O59": [3.3, 4.92, 0.98], "O62": [6.53, 6.18, 5.32], "O63": [6.86, 2.14, 9.25], "O67": [3.68, 1.26, 5.55], "O72": [0.37, 4.07, 3.56], "O75": [2.7, 2.97, 4.34], "O77": [1.47, 8.13, 0.6], "O82": [5.6, 6.51, 7.98], "O87": [3.48, 4.48, 8.81], "O88": [5.84, 10.68, 8.61], "O90": [5.58, 1.56, 3.63], "Zr92": [10.51, 3.53, 5.29], "Zr94": [5.64, 4.92, 6.81], "Zr97": [2.78, 7.23, 2.05], "Zr101": [2.32, 3.93, 2.59], "Zr103": [10.19, 6.33, 9.95], "Zr105": [5.37, 7.91, 5.3], "Zr106": [7.52, 3.88, 10.37], "Zr110": [2.98, 2.99, 6.45], "N111": [12.04, 6.56, 0.51]}}, {"charge": "−2", "unpaired_electrons": 1, "carriers": "on or beside the defect", "formation_energy_in_hse06_ev": 9.58, "formation_energy_in_r2scan_ev": 7.71, "correction_included_in_hse06_ev": 0.15, "bonds_of_the_added_N": "Zr at 2.06, Zr at 2.15, Zr at 2.30 Å", "atoms_with_most_spin": [{"atom": "N111", "spin": 0.83}], "other_minima": [{"uncorrected_energy_over_this_in_hse06_ev": 0.23, "unpaired_electrons": 1}, {"uncorrected_energy_over_this_in_hse06_ev": 1.62, "unpaired_electrons": 1}], "unpaired_electrons_tried_in_either_method": [1], "starts": {"HSE06": 3, "r²SCAN": 22}, "largest_force_ev_per_angstrom": 0.042, "relaxed_positions_of_atoms_that_moved_over_0.15_angstrom": {"Al1": [8.15, 5.97, 4.72], "Al4": [2.92, 5.55, 9.72], "Al5": [2.48, 5.91, 5.49], "Al6": [3.7, 1.64, 3.71], "Al9": [5.13, 5.01, 1.23], "Al11": [8.04, 6.17, 1.68], "Al14": [9.03, 4.96, 7.66], "Al15": [2.44, 8.8, 9.85], "Al17": [6.4, 0.51, 9.92], "O21": [3.6, 7.32, 6.15], "O22": [1.44, 4.53, 6.07], "O24": [5.42, 3.86, 10.57], "O29": [3.06, 10.98, 3.24], "O30": [9.26, 4.93, 1.08], "O32": [1.18, 7.16, 6.06], "O39": [9.52, 4.65, 9.34], "O44": [9.24, 5.03, 5.78], "O46": [3.26, 2.22, 2.03], "O50": [5.58, 8.93, 6.99], "O51": [0.8, 3.17, 1.21], "O52": [8.9, 7.28, 0.44], "O53": [2.63, 5.81, 3.72], "O55": [9.39, 3.0, 7.21], "O58": [7.29, 7.55, 2.63], "O59": [3.33, 4.87, 0.84], "O61": [8.01, 5.1, 3.24], "O62": [6.51, 6.19, 5.42], "O63": [6.83, 2.12, 9.28], "O64": [6.81, 5.49, 0.66], "O65": [1.24, 8.38, 8.44], "O67": [3.68, 1.27, 5.54], "O72": [0.33, 4.02, 3.57], "O75": [2.66, 2.99, 4.34], "O77": [1.46, 7.72, 0.42], "O78": [9.53, 6.64, 7.66], "O82": [5.67, 6.42, 8.12], "O87": [3.52, 4.33, 8.6], "O88": [5.88, 10.67, 8.6], "O90": [5.56, 1.57, 3.64], "Zr92": [10.51, 3.51, 5.33], "Zr94": [5.65, 4.9, 6.89], "Zr97": [2.62, 7.18, 2.15], "Zr101": [2.24, 4.01, 2.54], "Zr103": [10.51, 6.37, 10.56], "Zr105": [5.36, 7.92, 5.26], "Zr106": [7.55, 3.94, 10.36], "Zr108": [0.37, 3.38, 9.86], "Zr109": [6.68, 3.32, 3.52], "Zr110": [2.99, 2.99, 6.46], "N111": [11.74, 5.68, 1.64]}}, {"charge": "−3", "unpaired_electrons": 0, "lowest_of_the_charges_tried_at_fermi_levels": "above 3.02 eV", "formation_energy_in_hse06_ev": 12.38, "formation_energy_in_r2scan_ev": 9.8, "correction_included_in_hse06_ev": 0.58, "bonds_of_the_added_N": "Zr at 1.93, Zr at 2.04, Zr at 2.23 Å", "unpaired_electrons_tried_in_either_method": [0], "starts": {"HSE06": 1, "r²SCAN": 13}, "largest_force_ev_per_angstrom": 0.017, "relaxed_positions_of_atoms_that_moved_over_0.15_angstrom": {"Al1": [8.16, 5.97, 4.73], "Al4": [2.94, 5.56, 9.73], "Al5": [2.49, 5.93, 5.49], "Al6": [3.71, 1.65, 3.7], "Al9": [5.14, 5.01, 1.22], "Al11": [8.05, 6.18, 1.68], "Al14": [9.01, 5.0, 7.65], "Al15": [2.45, 8.86, 9.86], "Al17": [6.4, 0.52, 9.92], "O21": [3.6, 7.33, 6.16], "O22": [1.45, 4.56, 6.07], "O24": [5.47, 3.86, 10.55], "O25": [7.56, 2.93, 1.73], "O29": [3.08, 10.98, 3.24], "O30": [9.21, 4.89, 1.04], "O32": [1.18, 7.18, 6.06], "O33": [3.49, 7.26, 9.63], "O39": [9.54, 4.64, 9.3], "O40": [3.69, 9.19, 0.97], "O44": [9.24, 5.02, 5.78], "O46": [3.24, 2.23, 2.03], "O50": [5.58, 8.93, 7.0], "O51": [0.79, 3.22, 1.2], "O52": [8.93, 7.3, 0.51], "O53": [2.67, 5.82, 3.73], "O55": [9.37, 2.98, 7.2], "O58": [7.27, 7.54, 2.66], "O59": [3.38, 4.79, 0.79], "O61": [8.04, 5.1, 3.24], "O62": [6.52, 6.2, 5.44], "O63": [6.86, 2.11, 9.26], "O64": [6.8, 5.51, 0.66], "O65": [1.24, 8.4, 8.45], "O67": [3.68, 1.27, 5.53], "O69": [6.38, -2.33, 10.47], "O72": [0.35, 3.91, 3.62], "O75": [2.7, 3.02, 4.34], "O77": [1.42, 7.91, 0.45], "O78": [9.47, 6.69, 7.6], "O79": [4.62, 6.7, 1.67], "O81": [2.43, 2.22, 10.05], "O82": [5.66, 6.45, 8.15], "O87": [3.57, 4.38, 8.57], "O88": [5.86, 10.65, 8.62], "O90": [5.56, 1.57, 3.64], "Zr92": [10.53, 3.49, 5.37], "Zr94": [5.64, 4.92, 6.93], "Zr97": [2.54, 7.18, 2.12], "Zr99": [5.3, 8.19, 8.88], "Zr101": [2.22, 4.07, 2.54], "Zr103": [10.66, 6.42, 10.7], "Zr105": [5.37, 7.92, 5.27], "Zr106": [7.58, 3.97, 10.36], "Zr108": [0.36, 3.42, 9.86], "Zr109": [6.7, 3.32, 3.52], "Zr110": [3.01, 3.01, 6.44], "N111": [11.77, 5.7, 1.68]}}]}